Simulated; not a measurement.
{"formula": "K2Ti6O13", "space_group": "C2/m", "property": "the band gap in LAK, TASK, mTASK or HLE17, semilocal stand-ins for a hybrid", "method": {"name": "a meta-GGA made for gaps, starting from the crystal as relaxed in r²SCAN", "program": "VASP 6.6.1", "settings": {"functional": "LAK"}, "run_in": "LAK", "in_general": "Each meta-GGA is self-consistent on the ground state's structure and magnetic order, without spin–orbit coupling. Against measured gaps, our mean signed errors for s–p semiconductors and for insulators over 4.5 eV were: TASK +0.1 and −0.5 eV, mTASK +0.4 and +0.5, LAK −0.2 and −2.4, HLE17 −0.3 and −1.7, and r²SCAN −0.6 and −2.5. All were low for oxides with empty d shells, and TASK averaged −0.7 in oxides and fluorides. VASP gives the levels, and our own scripts find the band edges. Any check in GPAW calls Libxc through a wrapper of our own for LAK and HLE17, and makes some of its PAW files afresh."}, "values": {"band_gap_in_LAK_in_eV": 3.41, "excess_of_the_least_direct_gap_over_the_band_gap_in_LAK_in_eV": 0.07}, "structure": {"cell": {"a": 15.625, "b": 3.787, "c": 9.138, "beta": 99.81}, "sites": [["K", "4i", 0.4545, 0, 0.2448], ["Ti", "4i", 0.1146, 0, 0.0965], ["Ti", "4i", 0.1709, 0, 0.4376], ["Ti", "4i", 0.2319, 0, 0.7761], ["O", "2a", 0, 0, 0], ["O", "4i", 0.0779, 0, 0.2908], ["O", "4i", 0.1346, 0, 0.6159], ["O", "4i", 0.1669, 0, 0.9157], ["O", "4i", 0.2392, 0, 0.2406], ["O", "4i", 0.2965, 0, 0.5716], ["O", "4i", 0.3581, 0, 0.887]], "relaxed_in": "r²SCAN", "starting_structure": "a measured one from the Crystallography Open Database"}, "notes_on_the_results": {"notes": ["Band gap in LAK, by VASP, on the structure that r²SCAN gave: 3.41 eV, indirect, from the zone-boundary point k = (0.5, 0.5, −0.5) to Γ. The least direct gap is 3.48 eV, at the zone-boundary point k = (0.5, 0.5, 0). Here k is in the reciprocal axes of the conventional cell.", "Band gap in r²SCAN itself, by our DFT code in the ground state: 3.29 eV, indirect, from the zone-boundary point k = (0.5, 0.5, −0.5) to Γ."]}, "run_times": {"this_calculation": ["VASP, LAK ground state and band-edge search (21 atoms, 36 k-points): 23 min on 16 vCPUs (AMD EPYC)."]}}